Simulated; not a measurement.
{"formula": "Rb2HfSb2O6", "space_group": "C2/m", "property": "orbital make-up of the electronic states", "method": {"name": "r²SCAN+rVV10, with Löwdin's projections of the states", "program": "our DFT code", "known_error": "In our tests on 61 crystals, our DFT code and VASP agreed within 0.05 eV on a centre and 1 point on a share nine times in ten, but another choice of orbitals often changes a share by 10 to 60% of itself, and typically moves a centre by 0.1 eV, or by 0.3 for an early metal's d and 0.7 for a metal's p."}, "notes": ["Our DFT code projects the states on free atoms' orbitals, made orthogonal by Löwdin's method, and our own script averages over energy, so counts and shares are approximate.", "A shell's centre is the mean energy of the middle 80% of its filled states, over all its element's atoms, and its marks are the means around their 10% and 90% points. Its count includes its share of the bonds, so a formally empty shell has one too.", "What a shell has below the lowest energy that is counted, as in the 2s bands of N, O and F, is left out, so its count can be short.", "Energies are from the valence-band top, and states are counted down to −12 eV, or −17 for Rb 4p and Sb 5s. A shell may have gaps between its marks, so its centre is a mean and needn't be a level. Weight in a distant band can pull a mark far out, and the centre too.", "The shares of the highest filled and the lowest empty state are means over any states that are degenerate with them. Those within 0.3 eV can differ, since a flatter band nearby can outweigh that state.", "The rest of the states lies in shells that aren't named, such as most elements' outer s, or in no orbital, as between the atoms. Most metals' empty p shells aren't projected on, so their neighbours' counts and shares take in part of that weight.", "These states are calculated without spin–orbit coupling, which would split Hf 5d, Rb 4p and Sb 5p.", "The remaining notes are on the crystal's structure and ground state.", "The gap in r²SCAN+rVV10 is typically 20 to 30% too narrow, by our tests."], "values": {"filled_shells": {"Rb 4p": {"electrons_per_atom": 5.9, "centre_eV": -9.35, "lower_mark_eV": -9.5, "upper_mark_eV": -8.9}, "Hf 5d": {"electrons_per_atom": 1.8, "centre_eV": -3.26, "lower_mark_eV": -6.3, "upper_mark_eV": -1.7}, "Sb 5s": {"electrons_per_atom": 1.3, "centre_eV": -6.27, "lower_mark_eV": -8.2, "upper_mark_eV": -0.7}, "Sb 5p": {"electrons_per_atom": 1.7, "centre_eV": -3.23, "lower_mark_eV": -5.2, "upper_mark_eV": -0.8}, "O 2p": {"electrons_per_atom": 5.1, "centre_eV": -2.29, "lower_mark_eV": -5.4, "upper_mark_eV": -0.8}}, "shares_within_0.3_eV_of_the_valence_band_top_percent": {"O 2p": 65, "Sb 5s": 15, "Sb 5p": 15, "Hf 5d": 1, "the rest": 4}, "shares_within_0.3_eV_of_the_conduction_band_bottom_percent": {"Sb 5p": 55, "O 2p": 12, "Hf 5d": 4, "Sb 5s": 1, "the rest": 28}, "shares_of_the_highest_filled_state_percent": {"O 2p": 59, "Sb 5p": 19, "Sb 5s": 19, "the rest": 4}, "shares_of_the_lowest_empty_state_percent": {"Sb 5p": 59, "O 2p": 10, "Hf 5d": 2, "the rest": 29}}, "structure": {"cell": {"a": 10.213, "b": 5.893, "c": 7.338, "beta": 92.51}, "sites": [["Rb", "4i", 0.3274, 0, 0.8206], ["Hf", "2a", 0, 0, 0], ["Sb", "4i", 0.3425, 0, 0.2921], ["O", "4i", 0.1747, 0, 0.1579], ["O", "8j", 0.0792, 0.2541, 0.8405]], "relaxed_in": "r²SCAN+rVV10", "starting_structure": "a calculated one from the Alexandria database"}, "ground_state": {"method": "r²SCAN+rVV10", "program": "our DFT code", "energy_above_hull_meV_per_atom": 60, "magnetic_order": "none"}, "notes_on_the_results": {"notes": ["The highest energy at which Rb 4p holds most of the states is −9.16 eV, and the next band begins 0.75 eV above that."]}, "run_times": {"this_property": ["Our DFT code, r²SCAN+rVV10 single point with density of states (11 atoms, 100 k-points, 968-point k-mesh for the density of states): 35 s on 16 vCPUs (Intel Xeon)."]}}